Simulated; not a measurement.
{"formula": "Sb2TeSe2", "space_group": "R3m", "property": "vacancy", "of": {"defect": "Se vacancy", "site": ["Se", "3a", 0, 0, 0.6041], "charge": 0}, "method": {"name": "r²SCAN+rVV10 supercell, relaxed in a fixed cell", "program": "dft", "known_error": "In 25 pure metals the vacancy's energy was 0.3 eV from the measured one on average and up to 1.1 eV off, and five vacancies other than O's in compounds with a gap were 0.2 to 1.1 eV too low; no alloy or metallic compound was checked, and of magnetic compounds only two oxides, whose O vacancies were 0.3 and 0.9 eV too high."}, "notes": ["It is in a supercell of 60 atoms that repeats every 12.3 Å.", "In the compound the chemical potential of Se is at most its element's, and wherever it is lower, the vacancy costs less by as much.", "Only the neutral defect was calculated, though in a crystal with a gap a charged one may cost less.", "An element's sites are numbered in the order in which the structure lists them.", "The values leave out spin–orbit coupling.", "The remaining notes are on the crystal's structure and ground state.", "The ground state's two gaps alone don't show whether spin–orbit coupling has inverted the bands.", "Without spin–orbit coupling, a narrow gap in r²SCAN+rVV10 of a compound of Sb, Te, Hg or Tl can be too wide as well as too narrow.", "With spin–orbit coupling a gap in r²SCAN+rVV10 is usually too narrow, unless the bands are inverted, so it needn't be nearer the real one than the gap without."], "caution": "The crystal's structure or ground state is in some doubt; see the notes after the results.", "values": {"formation_energy_with_its_atom_put_in_its_element_eV": 1.68, "element_as": "trigonal Se (space group P3_121)", "change_of_net_moment_muB": 0.0}, "structure": {"cell": {"a": 4.116, "c": 29.679}, "sites": [["Sb", "3a", 0, 0, 0], ["Sb", "3a", 0, 0, 0.2097], ["Te", "3a", 0, 0, 0.3928], ["Se", "3a", 0, 0, 0.6041], ["Se", "3a", 0, 0, 0.8258]], "relaxed_in": "r²SCAN+rVV10", "starting_structure": "a calculated one from the Materials Project"}, "ground_state": {"method": "r²SCAN+rVV10", "program": "dft", "energy_above_hull_meV_per_atom": 9, "magnetic_order": "none"}, "notes_on_the_results": {"notes": ["Of the sites that DFT relaxed, the cheapest is Se1. With no atom moved, it would take 2.21 eV in a run without spin, and perhaps far less with spin.", "Relaxing moves the nearest atoms: 6 Sb by between 0.42 Å inwards and 0.06 Å outwards. The only distance that shortens by 0.4 Å or more, to under 3.6 Å, is Sb–Sb, from 4.12 to 3.15 Å.", "The crystal's gap in r²SCAN+rVV10 is 0.55 eV, and the vacancy leaves no level deep in it, and no free electrons or holes. Its filled levels lie in the valence band or near it, so any electrons that it frees lie that low, which doesn't rule out a deep donor.", "A learned potential (PET-OMat) gave DFT its first guesses, and found no other low minimum by pushing the atoms around this vacancy. DFT also started from the undistorted crystal, and that gave the form that counts. Also relaxed: Se2, 0.02 eV higher (its largest move is Sb's 0.46 Å and its shortest new contact is Sb–Sb at 3.30 Å); Se1 from its first guess, 0.27 eV higher (its largest move is Sb's 0.63 Å and its shortest new contact is Sb–Sb at 3.27 Å).", "The remaining notes are on the crystal's structure and ground state.", "Learned potentials relaxed some other structures of this formula and put them higher, and DFT didn't calculate them, so one may still be lower."]}, "run_times": {"this_property": ["The learned potential PET-OMat, relaxations of a supercell with a vacancy (59 atoms, 2 defect positions): 40 s on 16 vCPUs (AMD EPYC).", "r²SCAN+rVV10 relaxation in a fixed cell, 5 runs (8 k-points): from 87 s (60 atoms, 7 steps) to 4.1 min (59 atoms, 18 steps) on 16 vCPUs (AMD EPYC), summing to 16 min.", "r²SCAN+rVV10 single point, 12 runs (59 atoms): from 33 s (8 k-points) to 1.8 min (8 k-points, spin-polarised) on 16 vCPUs (AMD EPYC), summing to 17 min.", "r²SCAN+rVV10 single point, 2 runs (5 atoms): 12 s (96 k-points) and 25 s (324 k-points) on 4 vCPUs (AMD EPYC).", "Together these used 8.8 vCPU-hours.", "Its runs, timed or not, include those on the perfect crystal, but not any shared ones behind its element's energy."]}}